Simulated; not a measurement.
{"formula": "BaSrFeO4", "space_group": "Cmcm", "property": "magnetocrystalline anisotropy and orbital moments", "method": {"name": "r²SCAN with spin–orbit coupling, by second variation with a local stand-in for r²SCAN's exchange–correlation kernel in the spins' response", "program": "dft", "known_error": "On 20 ferromagnetic metals in our tests, given their measured structures and orders, it had the measured easy direction for 15 and the anisotropy constant within a factor of two for 10, but another order can reverse its sign."}, "notes": ["These values belong to the calculated collinear order, which may well not be the real one, and another order would have others.", "The finest k-mesh has 2,400 points, with 115 empty bands and a smearing of 0.1 eV.", "An element's sites are numbered as they come in the structure.", "The remaining notes are on the crystal's structure and ground state.", "r²SCAN+U can choose the wrong magnetic order, or give one to a crystal that really has none."], "caution": "The crystal's structure or ground state is in some doubt; see the notes after the results.", "values": {"anisotropy_constant_MJ_per_m3": null}, "structure": {"cell": {"a": 5.57, "b": 12.766, "c": 5.572}, "sites": [["Ba", "4c", 0, 0.1026, 0.25], ["Sr", "4c", 0, 0.3871, 0.25], ["Fe", "4c", 0, 0.7479, 0.25], ["O", "4c", 0, 0.5943, 0.25], ["O", "4c", 0, 0.8973, 0.25], ["O", "8d", 0.25, 0.25, 0]], "relaxed_in": "r²SCAN+U (U = 2.5 eV on Fe)", "starting_structure": "a calculated one from the Alexandria database"}, "ground_state": {"method": "r²SCAN+U", "program": "dft", "energy_above_hull_meV_per_atom": 18, "magnetic_order": "ferromagnetic", "kind_of_order_is_decided_in_this_method": false}, "notes_on_the_results": {"notes": ["None of the figures below is given as a value, since it is an oxide or a halide that comes out as a metal, which is often false and then spoils the anisotropy.", "Spin–orbit coupling is added to the collinear state by second variation. In r²SCAN the spin moments within atomic spheres are Fe 3.17, O1 0.07, O2 0.05, O3 0.12 μB. This calculation leaves out the U, so its moments and gap differ from the ground state's. The net spin moment gives μ₀M = 0.46 T.", "The easiest direction comes out as a. Spins along c cost 0.0066 meV per magnetic atom more, and along b, the hardest, 0.1306. The barrier between the first two is K = 0.0107 MJ/m³, to within about 0.0144 from the k-points and their smearing.", "Orbital moments within atomic spheres, in second variation, with the spins along a and then along c, and positive where parallel to the atom's spin: Fe 0.009 and 0.010; O1 0.002 and 0.002; O2 0.003 and 0.002 μB.", "The remaining notes are on the crystal's structure and ground state.", "The magnetic order is undecided, since the lowest states are too close to rank with confidence.", "The crystal comes out as a metal with its U, which suits insulators: a U favours moments, and an order of charges or orbitals that would open a gap can be missed."]}, "run_times": {"this_property": ["r²SCAN single point with force-theorem magnetic anisotropy, 2 runs (14 atoms, 300 k-points, spin-polarised): 49 s and 2.4 min (2,400-point k-mesh for the non-self-consistent bands) on 16 vCPUs (AMD EPYC).", "pymatgen, Ewald sums of magnetic dipoles: 1 s on 4 vCPUs (Intel Xeon).", "Together these used 51 vCPU-minutes."]}}